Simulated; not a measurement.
{"formula": "Ca2ScHfO6", "space_group": "P2_1/c", "property": "electric field gradients and quadrupole couplings", "method": {"name": "r²SCAN", "program": "dft", "known_error": "In our tests on 74 crystals, none a known magnet or with a U, 83 quadrupole couplings lay typically 10% from the measured ones, but small ones can be far off, and in four salts with nearly degenerate d orbitals Fe's Mössbauer splittings were mostly 1.6 to 3 times too large."}, "notes": ["The gradients are for atoms at rest. Vzz is the tensor's principal value of largest size. A coupling is the size of eQVzz/h, for the isotope's tabulated quadrupole moment Q (Stone, IAEA, INDC(NDS)-0833, 2021). A site's number counts its element's sites in the structure's order.", "Spin–orbit coupling is left out, which can move the gradients at and beside Hf. In our tests it moved some heavy elements' by next to nothing, and Bi's in Bi₂Se₃ by over half.", "The gradients are those of the magnetic state, whose order, uneven filling of the orbitals or slight distortion can give a site a gradient or an asymmetry that the structure's symmetry forbids. Where it makes a site's atoms differ, the largest is given. An NQR line leaves out the hyperfine field of that order, which would split it.", "The remaining notes are on the crystal's structure and ground state.", "r²SCAN can give a metal moments that are too large, or that the real one lacks, and can choose the wrong order."], "caution": "Some of these results are doubtful; see the notes after them.", "values": {"sites": {"Ca": {"Vzz_1e21_V_per_m2": -2.19, "asymmetry": 0.99, "isotope": "43Ca", "quadrupole_coupling_size_MHz": 2.17, "highest_NQR_line_MHz": 0.415}, "Sc": {"Vzz_1e21_V_per_m2": -0.99, "asymmetry": 0.91, "Vzz_axis": "at 48° to its shortest bond (to O)", "isotope": "45Sc", "quadrupole_coupling_size_MHz": 5.25, "highest_NQR_line_MHz": 1.02}, "Hf": {"Vzz_1e21_V_per_m2": 5.85, "asymmetry": 0.49, "isotope": "177Hf", "quadrupole_coupling_size_MHz": 477, "highest_NQR_line_MHz": 99.7}, "O1": {"Vzz_1e21_V_per_m2": 2.77, "asymmetry": 0.08, "isotope": "17O", "quadrupole_coupling_size_MHz": 1.72, "highest_NQR_line_MHz": 0.514}, "O2": {"Vzz_1e21_V_per_m2": 3.36, "asymmetry": 0.15, "isotope": "17O", "quadrupole_coupling_size_MHz": 2.08, "highest_NQR_line_MHz": 0.621}, "O3": {"Vzz_1e21_V_per_m2": -1.85, "asymmetry": 0.92, "isotope": "17O", "quadrupole_coupling_size_MHz": 1.14, "highest_NQR_line_MHz": 0.306}}}, "structure": {"cell": {"a": 5.577, "b": 5.773, "c": 9.614, "beta": 125.04}, "sites": [["Ca", "4e", 0.2302, 0.0549, 0.7481], ["Sc", "2a", 0, 0, 0], ["Hf", "2d", 0.5, 0, 0.5], ["O", "4e", 0.1469, 0.2049, 0.4416], ["O", "4e", 0.2358, 0.7092, 0.4378], ["O", "4e", 0.3649, 0.0432, 0.2513]], "relaxed_in": "r²SCAN", "starting_structure": "a calculated one from the Alexandria database"}, "ground_state": {"method": "r²SCAN", "program": "dft", "energy_above_hull_meV_per_atom": 113, "magnetic_order": "ferromagnetic", "kind_of_order_is_decided_in_this_method": false}, "notes_on_the_results": {"notes": ["At Ca, Hf, O1, O2 and O3, a coarser mesh of k-points may change the gradient by up to a quarter, or by 0.04 × 10²¹ V/m² where it is small.", "Where the asymmetry is near 1, Vzz's sign and axis say little.", "The remaining notes are on the crystal's structure and ground state.", "The crystal's carriers and moments are those of holes in its anions' p bands. A functional without exact exchange spreads such holes too far, and so can a hybrid on the same symmetric structure. A real crystal would probably trap them, on single anions or in bonds between two, and not be a magnetic metal."]}, "run_times": {"this_property": ["r²SCAN single point with electric field gradients, 2 runs (20 atoms, spin-polarised): 63 s (350 k-points) and 2.0 min (720 k-points) on 16 vCPUs (AMD EPYC)."]}}